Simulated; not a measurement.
{"formula": "CsCu2Br3", "space_group": "Cmcm", "property": "vacancy", "of": {"defect": "Cu vacancy", "charge": 0}, "method": {"name": "r²SCAN+rVV10 supercell, relaxed in a fixed cell", "program": "dft", "known_error": "In 25 pure metals the vacancy's energy was 0.3 eV from the measured one on average and up to 1.1 eV off, and five vacancies other than O's in compounds with a gap were 0.2 to 1.1 eV too low; no alloy or metallic compound was checked, and of magnetic compounds only two oxides, whose O vacancies were 0.3 and 0.9 eV too high."}, "notes": ["It is in a supercell of 72 atoms that repeats every 11.5 Å.", "Only the neutral defect was calculated, though in a crystal with a gap a charged one may cost less.", "The remaining notes are on the crystal's structure and ground state.", "r²SCAN binds monovalent Cu in halides too weakly against divalent Cu and the metal, by 0.3 to 0.5 eV for each Cu atom in our tests against measurement. So it makes the real CuCl, CuBr and CuI unstable, and halides with less Cu too stable.", "r²SCAN+rVV10 puts Cu's and Ag's filled d levels too high, so such a compound's gap is typically 1 to 2 eV too narrow, and can close."], "caution": "Some of these results are doubtful; see the notes after them.", "values": {"formation_energy_with_its_atom_put_in_its_element_eV": -0.2, "the_same_with_no_atom_moved_eV": -0.03, "element_as": "fcc Cu (space group Fm-3m)", "change_of_net_moment_muB": null}, "structure": {"cell": {"a": 9.556, "b": 12.222, "c": 5.733}, "sites": [["Cs", "4c", 0, 0.1679, 0.25], ["Cu", "8e", 0.365, 0, 0], ["Br", "4c", 0, 0.6316, 0.25], ["Br", "8g", 0.2201, 0.8839, 0.25]], "relaxed_in": "r²SCAN+rVV10", "starting_structure": "a measured one from the Crystallography Open Database"}, "ground_state": {"method": "r²SCAN+rVV10", "program": "dft", "energy_above_hull_meV_per_atom": 1, "magnetic_order": "none"}, "notes_on_the_results": {"notes": ["Since its energy is below zero, the perfect crystal would give up some Cu to the element.", "Relaxing moves the nearest atoms: 4 Br by between 0.13 Å inwards and 0.11 Å outwards; 3 Cu by 0.03 Å inwards on average.", "It has a moment of 0.79 μB. This cell's electrons don't divide between the spins in whole numbers, as a lone defect's would, so its moment is unsure. The crystal's gap in r²SCAN+rVV10 is 1.88 eV, and the vacancy leaves 1.0 holes in the valence band or near it. Electrons or holes crowd the band of so small a cell, and an estimate of that, 0.04 eV, has been taken off the energy.", "Many real oxides, nitrides and halides trap a hole on one or two anions beside a cation's vacancy, and a functional without exact exchange tends to spread it. So such a vacancy's empty levels may lie much deeper in the gap, and nothing here shows that it is a shallow acceptor.", "A learned potential (PET-OMat) gave DFT its first guess. It finds the crystal itself ready to distort, which may be its own error, so it didn't look for other minima, and one may be lower.", "The remaining notes are on the crystal's structure and ground state.", "Its volume ends 5% smaller than in the measured structure from which it began, which is beyond the usual error."]}, "run_times": {"this_property": ["The learned potential PET-OMat, relaxations of a supercell with a vacancy (71 atoms, 1 defect position): 2.2 min on 16 vCPUs (AMD EPYC).", "r²SCAN+rVV10 relaxation in a fixed cell, 3 runs (6 k-points): from 56 s (72 atoms, 5 steps) to 70 s (71 atoms, spin-polarised, 2 steps) on 16 vCPUs (AMD EPYC), summing to 3.1 min.", "r²SCAN+rVV10 single point, 5 runs: from 53 s (71 atoms, 6 k-points, spin-polarised) to 2.7 min (71 atoms, 15 k-points, spin-polarised) on 16 vCPUs (AMD EPYC), summing to 7.1 min.", "r²SCAN+rVV10 single point, 2 runs (12 atoms): 9 s (36 k-points) and 15 s (90 k-points) on 4 vCPUs (AMD EPYC).", "Together these used 3.3 vCPU-hours.", "Its runs, timed or not, include those on the perfect crystal, but not any shared ones behind its element's energy."]}}